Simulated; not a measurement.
{"property": "core-level binding energies and their shifts (XPS)", "surface": "hydroxylated monoclinic ZrO₂(-111), with 4.5 bridging OH per nm²", "species": "BF3 (boron trifluoride), adsorbed whole. Its B is bonded to 1 O of the surface; 2 of its F are each bonded to 1 Zr of the surface. It accepts 1 hydrogen bond. Within the slab 1 Zr–O bond opened and 1 Zr–O bond formed.", "structure_from": "r²SCAN+rVV10 in our DFT code relaxed it, after a search with a learned potential. It's the lowest structure found in which the adsorbate stays whole, and its reactions, which may lead lower, weren't searched for. In that functional it lies at -2.29 eV from the clean slab and the free adsorbate.", "series": ["Core levels after adsorption of compounds of B on hydroxylated monoclinic ZrO₂(-111), with 4.5 bridging OH per nm², changing the ligands", "Core levels after adsorption of the compounds MF3 on hydroxylated monoclinic ZrO₂(-111), with 4.5 bridging OH per nm², changing the central atom M", "Core levels after adsorption of BF3 on hydroxylated crystalline oxides, changing the oxide", "Core levels after adsorption of BF3 on monoclinic ZrO₂(-111), changing how the surface is ended"], "slab": "The slab was cut from the bulk crystal, with 3 trilayers, of which the lowest is held. Water was split on it, at places that were sought with the learned potential PET-MAD and ranked in r²SCAN+rVV10. Its back has the same ending, which is held too. Here its cell has 12 H, 78 O, 36 Zr, B and 3 F in all, on 1.33 nm², which makes 0.75 of the added species per nm². Every OH bridges two Zr, whereas half of those on the like face of HfO₂ are terminal, so the two differ in their sites as well as their cation.", "definition": "A binding energy is the energy that takes one electron out of that atom's core shell, with the other electrons relaxed and the nuclei held, as in the main line of an X-ray photoelectron spectrum (XPS). It counts from the clean face's vacuum level, with the substrate's own lines held where they are on the clean face, as spectra are aligned in practice. A measured spectrum counts from the sample's Fermi level, and so lies several eV lower, so it's the distances between the lines here, the substrate's included, that compare with one. A shift is this line less the other, so that a positive one is a higher binding energy. Its initial-state part is the change in the depth of the shell's Kohn–Sham level without a hole, and its final-state part is the rest, which is negative where the hole is better screened. Satellites, multiplets and vibrations are left out.", "method": "Plane-wave PAW DFT in VASP 6.6.1, in r²SCAN, HSE06 and PBEsol, all on that one structure, with a cutoff of 450 eV, real-space projectors, Gaussian smearing of 0.05 eV, the Γ point, and the Coulomb kernel cut off across the vacuum. The PAW files are H, O, Zr_sv, B and F. Each energy is the difference of two self-consistent total energies, with and without the hole (ΔSCF). The hole is spherical and has no spin, and the rest of the core is frozen. The runs have no spin. The electron leaves the slab. Our own classical correction turns the thin slab, with a hole in every cell, into a thick solid with one hole. It treats the hole as a charge in a layered dielectric (after Komsa and Pasquarello, Phys. Rev. Lett. 110, 095505, 2013), whose permittivity is the slab's own answer to a field in r²SCAN. With a hole the bands' fillings are held, with few or no empty bands, so VASP's warnings of too few bands and of their order are expected. The energy is minimised until a step gains under 3 meV, or for at most 16 steps (twice, if those still gain over 30), in PBEsol from the ground state's orbitals, and then in each other functional from the last one's. That aims at the state which grows out of the ground state, though where the hole pulls an empty level down, electrons can drift into it. Charges are Bader's, from critic2, and count the hole's own. They're only a rough guide to a shift, since a hole makes its atom's basin swell, and the border between two atoms of one element moves easily. So a species' gain of Bader electrons overstates what the hole draws from the slab, most of all where its atom is bonded to the surface. A bond here is a distance within about 0.4 Å of the sum of two covalent radii.", "scale": "The calculation gives only differences, so each functional is made to match one measured line of each element, which no shift depends on: B 1s at 199.98 eV in BCl3 gas (as given by Beach, 1985); F 1s at 694.31 eV in HF gas (as given by Beach, 1985); Zr 3d5/2 at 178.8 eV from the Fermi level in zirconium (as given by the X-Ray Data Booklet), with HSE06 made to match r²SCAN on ZrCl4 gas instead; O 1s at 539.9 eV in H2O gas (as given by Ozaki et al., 2016). ", "known_errors": "Our lab check was on OH, water and small molecules on oxides, half of them on TiO₂. r²SCAN missed 14 measured shifts between two lines of one element in one sample by 0.30 eV on average, or 11% of their mean size (HSE06 by 0.31 eV and PBEsol by 0.29 eV), and by 1.1 at most, and had the right sign in 14 of the 14 of 0.2 eV or more. It missed 4 distances between lines of unlike elements by 0.34 eV on average, or 0.16% (HSE06 by 0.26 eV and PBEsol by 0.53 eV), and by 0.5 at most. That met our own marks. It had no case like this one, with such a species on this sort of substrate, so these values' errors may be larger. A transition metal's own line in a compound is less sure: r²SCAN missed 6 measured shifts of Ti, Cr, Fe and Co between gases by 0.45 eV on average, or 18% (HSE06 by 0.30 eV). The scale of Zr is set in a metallic crystal, and carries over to other materials less well. On such scales r²SCAN's binding energies of gases were off from measurements by -0.1 to +0.1 eV for Sn, -1.2 to -0.3 eV for Ti, -1.1 to -0.3 eV for Cr, +0.3 to +0.4 eV for Fe and +0.2 to +0.9 eV for Co (at most 0.3%), and no other element was tested. A distance between such a line and another element's has that error too, and shifts between like compounds should be surer. On the molecules by which we chose the PAW files, r²SCAN's shifts differed on average from those of all-electron PySCF, whose whole core relaxes, by 0.10 eV for B (3%; 5 molecules; 0.12 eV in the final-state part alone), 0.03 eV for F (3%; 8 molecules; 0.01 eV in the final-state part alone), 0.05 eV for Zr (2%; 4 molecules; 0.05 eV in the final-state part alone) and 0.03 eV for O (2%; 8 molecules; 0.05 eV in the final-state part alone). In tests on a few insulators and semiconductors, a line moved by 0.03 eV on average and 0.16 at most with the holes twice as far apart, at the same coverage (21 holes, in PBEsol); by 0.03 eV on average and 0.10 at most with a thicker slab (9 holes, in PBEsol); by 0.01 eV on average and 0.08 at most with a finer k-mesh (15 holes, in PBEsol); by 0.03 eV on average and 0.13 at most with a cutoff of 600 eV and exact projectors (9 holes, in r²SCAN). Between our thin slabs of one compound, the distance of the substrate's own lines from each other varies by up to about 0.4 eV (0.7 in SrTiO₃). No shift of a surface species from a free molecule was checked against measurements, and such a one also has the error of the face's vacuum level. The lines are for this coverage, and include the field of the species in the other cells. In three PBEsol tests outside metals, a quarter of the coverage moved a line by 0.14 to 0.37 eV, or 14 to 27% of the species' change to the vacuum level. A line also depends on its structure: bonds 0.02 Å shorter moved one molecule's Hf 4f by 0.22 eV.", "not_calculated": "The lines of 2 further sorts of atom in or beside the species.", "substrate": {"about": "Its own lines are of a hole on one atom near the clean slab's middle, which is only 5 Å under its outermost atoms, moved by their initial-state shifts to the mean of that element's atoms there.", "binding_energy_eV": {"Zr 3d5/2": {"r²SCAN": 186.1, "HSE06": 186.12, "PBEsol": 185.78}, "O 1s": {"r²SCAN": 534.66, "HSE06": 534.63, "PBEsol": 534.83}}, "standard_deviation_of_those_atoms'_levels_in_r²SCAN_eV": {"Zr": 0.05, "O": 0.22}, "electronic_permittivity_in_the_slab's_middle_in_r²SCAN": 4.9, "change_of_the_vacuum_level_from_the_clean_face's_in_r²SCAN_eV": 0.33}, "lines": [{"line": "B 1s", "atom": "B1", "which_is": "B in BF3, bonded to 3 F, and to O of the surface", "atoms_like_it_with_itself": 1, "bond_lengths_ang": {"F": [1.37, 1.43, 1.45], "surface O": [1.43]}, "height_over_the_clean_face's_outermost_heavy_atom_ang": 0.5, "binding_energy_eV": {"r²SCAN": 199.07, "HSE06": 199.0, "PBEsol": 198.96}, "shifts": [{"from": "free BF3's B bonded to 3 F", "eV": {"r²SCAN": -3.84, "HSE06": -3.86, "PBEsol": -3.78}, "initial-state_part_in_r²SCAN_eV": -1.13, "final-state_part_in_r²SCAN_eV": -2.71}], "in_r²SCAN": {"bader_charge_without_and_with_the_hole_e": [2.45, 2.28], "species'_gain_of_bader_electrons_with_the_hole": 0.5, "correction_for_the_hole's_images_already_included_eV": 2.44}}, {"line": "F 1s", "atom": "F2", "which_is": "F in BF3, bonded to B, and to Zr of the surface", "atoms_like_it_with_itself": 2, "bond_lengths_ang": {"B": [1.45], "surface Zr": [2.47]}, "hydrogen_bonds": ["accepted from O, 2.13 Å from the H"], "height_over_the_clean_face's_outermost_heavy_atom_ang": 0.5, "binding_energy_eV": {"r²SCAN": 691.12, "HSE06": 691.08, "PBEsol": 691.07}, "shifts": [{"from": "free BF3's F bonded to B", "eV": {"r²SCAN": -3.68, "HSE06": -3.73, "PBEsol": -3.71}, "initial-state_part_in_r²SCAN_eV": -1.28, "final-state_part_in_r²SCAN_eV": -2.4}], "in_r²SCAN": {"bader_charge_without_and_with_the_hole_e": [-0.84, -0.04], "species'_gain_of_bader_electrons_with_the_hole": 0.16, "range_of_the_like_atoms'_initial-state_shifts_from_this_one_eV": [0.0, 0.12], "correction_for_the_hole's_images_already_included_eV": 2.44}}, {"line": "F 1s", "atom": "F3", "which_is": "F in BF3, bonded to B", "atoms_like_it_with_itself": 1, "bond_lengths_ang": {"B": [1.37]}, "height_over_the_clean_face's_outermost_heavy_atom_ang": 1.4, "binding_energy_eV": {"r²SCAN": 691.31, "HSE06": 691.29, "PBEsol": 691.27}, "shifts": [{"from": "free BF3's F bonded to B", "eV": {"r²SCAN": -3.5, "HSE06": -3.52, "PBEsol": -3.51}, "initial-state_part_in_r²SCAN_eV": -1.6, "final-state_part_in_r²SCAN_eV": -1.9}], "in_r²SCAN": {"bader_charge_without_and_with_the_hole_e": [-0.85, -0.01], "species'_gain_of_bader_electrons_with_the_hole": 0.14, "correction_for_the_hole's_images_already_included_eV": 2.59}}, {"line": "Zr 3d5/2", "atom": "Zr4", "which_is": "surface Zr bonded to 7 O, and to F of the species", "atoms_like_it_with_itself": 1, "bond_lengths_ang": {"O": "2.01 to 2.34", "species F": [2.47]}, "height_over_the_clean_face's_outermost_heavy_atom_ang": -1.7, "binding_energy_eV": {"r²SCAN": 186.44, "HSE06": 186.47, "PBEsol": 186.1}, "shifts": [{"from": "the substrate's own line", "eV": {"r²SCAN": 0.33, "HSE06": 0.35, "PBEsol": 0.31}, "initial-state_part_in_r²SCAN_eV": 0.2, "final-state_part_in_r²SCAN_eV": 0.13}], "in_r²SCAN": {"bader_charge_without_and_with_the_hole_e": [2.67, 2.72], "correction_for_the_hole's_images_already_included_eV": 2.17}}, {"line": "O 1s", "atom": "O5", "which_is": "surface O bonded to 3 Zr, and to B of the species", "atoms_like_it_with_itself": 1, "bond_lengths_ang": {"Zr": [2.24, 2.34, 2.39], "species B": [1.43]}, "height_over_the_clean_face's_outermost_heavy_atom_ang": -0.9, "binding_energy_eV": {"r²SCAN": 536.07, "HSE06": 536.13, "PBEsol": 536.15}, "shifts": [{"from": "the substrate's own line", "eV": {"r²SCAN": 1.41, "HSE06": 1.5, "PBEsol": 1.32}, "initial-state_part_in_r²SCAN_eV": 0.58, "final-state_part_in_r²SCAN_eV": 0.83}], "in_r²SCAN": {"bader_charge_without_and_with_the_hole_e": [-1.5, -0.89], "correction_for_the_hole's_images_already_included_eV": 2.29}}, {"line": "Zr 3d5/2", "atom": "Zr6", "which_is": "surface Zr bonded to 6 O, and to F of the species", "atoms_like_it_with_itself": 1, "bond_lengths_ang": {"O": [2.0, 2.07, 2.08, 2.12, 2.26, 2.39], "species F": [2.37]}, "height_over_the_clean_face's_outermost_heavy_atom_ang": -1.6, "binding_energy_eV": {"r²SCAN": 186.36, "HSE06": 186.4, "PBEsol": 186.03}, "shifts": [{"from": "the substrate's own line", "eV": {"r²SCAN": 0.26, "HSE06": 0.28, "PBEsol": 0.25}, "initial-state_part_in_r²SCAN_eV": 0.12, "final-state_part_in_r²SCAN_eV": 0.14}], "in_r²SCAN": {"bader_charge_without_and_with_the_hole_e": [2.65, 2.71], "correction_for_the_hole's_images_already_included_eV": 2.16}}, {"line": "Zr 3d5/2", "atom": "Zr7", "which_is": "surface Zr bonded to 8 O", "atoms_like_it_with_itself": 1, "bond_lengths_ang": {"O": "2.07 to 2.34"}, "height_over_the_clean_face's_outermost_heavy_atom_ang": -1.9, "binding_energy_eV": {"r²SCAN": 186.36, "HSE06": 186.38, "PBEsol": 186.03}, "shifts": [{"from": "the substrate's own line", "eV": {"r²SCAN": 0.26, "HSE06": 0.25, "PBEsol": 0.24}, "initial-state_part_in_r²SCAN_eV": 0.19, "final-state_part_in_r²SCAN_eV": 0.07}], "in_r²SCAN": {"bader_charge_without_and_with_the_hole_e": [2.67, 2.72], "correction_for_the_hole's_images_already_included_eV": 2.16}}], "agreement_of_the_functionals": {"shifts_whose_sign_they_agree_on": 7, "shifts_whose_sign_they_disagree_on": 0, "their_mean_span": "0.06 eV, or 3% of the shifts' mean size"}, "clean_face's_top_atoms'_binding_energies_in_r²SCAN_eV": ["O bonded to H and 2 Zr, 0.0 Å deep: 535.68", "O bonded to H and 2 Zr, 0.3 Å deep: 536.22", "Zr bonded to 7 O, 1.2 Å deep: 186.55", "O bonded to 3 Zr, 1.2 Å deep: 534.07", "Zr bonded to 6 O, 1.7 Å deep: 185.88", "O bonded to 4 Zr, 2.6 Å deep: 534.58", "Zr bonded to 7 O, 2.0 Å deep: 186.24", "O bonded to 3 Zr, 1.8 Å deep: 534.34", "O bonded to 3 Zr, 2.8 Å deep: 534.17"], "structure": {"about": "In Å, with z along the outward normal. The atoms with lines are numbered, and the rest of the species and the slab's nearest atoms follow.", "cell_ang": [[11.97, 0.0, 0.0], [-4.981, 11.115, 0.0], [0.0, 0.0, 22.0]], "atoms": ["B1 0.00 0.00 0.00", "F2 -1.43 -0.28 0.02", "F3 0.31 0.95 0.94", "Zr4 -1.86 0.78 -2.17", "O5 0.29 0.39 -1.35", "Zr6 0.78 -1.85 -2.05", "Zr7 -1.66 4.04 -2.33", "F 0.66 -1.24 0.24", "O 0.71 -2.23 -4.01", "O -3.73 0.18 -1.70", "O 2.72 -1.16 -2.24", "O -3.01 2.52 -2.73", "O -0.52 -3.33 -1.40", "O 1.98 -3.56 -1.67", "H -2.89 -1.81 -0.22", "O 0.25 4.08 -1.37", "O -1.29 -1.23 -2.74", "O -1.74 2.37 -0.69", "O -2.83 4.92 -0.71", "H -1.17 2.34 0.09", "O -0.44 2.25 -3.05", "Zr 1.33 2.31 -1.82", "O -1.37 4.18 -4.56", "O -2.18 0.58 -4.39", "O -3.35 5.23 -3.27", "O -0.71 6.06 -2.74", "H -2.95 4.22 -0.06", "O 2.92 1.23 -0.78", "O -3.43 -2.42 -0.73", "O 2.31 1.50 -3.33", "Zr -4.93 1.91 -2.19", "Zr 3.93 -3.00 -2.16"]}, "run_times": ["the ground state of a slab in VASP, in PBEsol and then r²SCAN and then HSE06, with its answer to a field (130 atoms): 3,022 s on 16 vCPUs (AMD EPYC).", "a core hole of a slab in VASP, in PBEsol and then r²SCAN and then HSE06, 7 runs (130 atoms): 1,807 to 3,073 s each on 16 vCPUs (AMD EPYC, Intel Xeon)."]}